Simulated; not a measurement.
{"formula": "CsK2BSe3", "space_group": "Pmmn", "property": "spin–orbit splittings at the band edges", "method": {"name": "r²SCAN with spin–orbit coupling", "program": "dft", "known_error": "In our tests on 11 semiconductors with no atom heavier than tellurium, r²SCAN's split-off energies were typically 5% under the measured ones (in Carrier and Wei, arXiv:cond-mat/0403409), while its gaps are usually too narrow, and its spin splittings have had only one test against measurement (Sakano et al., arXiv:1205.3005)."}, "notes": ["The bands, and so the gap, were made self-consistent with spin–orbit coupling, with no atom moved.", "The crystal has an inversion, which with time reversal keeps every level twofold, so no band's spins are split.", "Coordinates of k are in the reciprocal axes of the conventional cell.", "The remaining notes are on the crystal's structure and ground state.", "The gap in r²SCAN+rVV10 is typically 20 to 30% too narrow, by our tests."], "values": {"r²SCAN_gap_without_the_coupling_eV": 2.57, "r²SCAN_gap_with_the_coupling_eV": 2.56, "valence_top_at": "zone-boundary point k = (0, 0, 0.5)", "conduction_bottom_at": "Γ", "valence_spin_splitting_meV": 0, "valence_spin_splitting_coefficient_α_eV_Å": 0, "conduction_spin_splitting_meV": 0, "conduction_spin_splitting_coefficient_α_eV_Å": 0}, "structure": {"origin_choice": 2, "cell": {"a": 7.699, "b": 8.194, "c": 7.698}, "sites": [["Cs", "2a", 0.25, 0.25, 0.0644], ["K", "4e", 0.25, 0.5301, 0.6114], ["B", "2b", 0.25, 0.75, 0.2035], ["Se", "2b", 0.25, 0.75, 0.9506], ["Se", "4f", 0.5292, 0.25, 0.6674]], "relaxed_in": "r²SCAN+rVV10", "starting_structure": "a calculated one, made by putting other elements into a structure from the Materials Project or the Crystallography Open Database and relaxing it with the learned potential PET-OMat"}, "ground_state": {"method": "r²SCAN+rVV10", "program": "dft", "energy_above_hull_meV_per_atom": 53, "magnetic_order": "none"}, "notes_on_the_results": {"notes": ["Without the coupling, neither edge is a threefold level that lies clear of the other bands, so no split-off energy is given."]}, "run_times": {"this_property": ["r²SCAN single point, 2 runs (14 atoms): 15 s (3×3×3 k-mesh) and 32 s (96 k-points) on 4 vCPUs (Intel Xeon).", "r²SCAN single point with band energies (14 atoms, 3×3×3 k-mesh, bands at 54 k-points): 14 s on 16 vCPUs (Intel Xeon).", "r²SCAN single point with band energies, 2 runs (14 atoms, 3×3×3 k-mesh): 19 s (bands at 6 k-points) and 27 s (bands at 22 k-points) on 4 vCPUs (Intel Xeon).", "r²SCAN+SOC single point with band energies (14 atoms, 3×3×3 k-mesh, with a search for the band edges over many further k-points): 29 s on 16 vCPUs (Intel Xeon).", "Together these used 18 vCPU-minutes."]}}